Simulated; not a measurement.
{"formula": "PdCuAg2", "space_group": "Pmma", "property": "Bader charges", "method": {"name": "r²SCAN, with Bader's analysis of the density", "program": "our DFT code", "known_error": "In our tests on over 100 crystals, our DFT code's and VASP's mean charges of an element differed by 0.01 e in the median, and by about 0.3 e at most, in perchlorates, where our DFT code's match a calculation with all the electrons."}, "notes": ["A Bader charge is not an oxidation state: in a salt it's usually smaller, and in an alloy it also counts how the atoms share the space.", "Our own script averages the atoms' charges, and gives any maximum of the density on a bond between two like atoms of a non-metal or metalloid to those atoms.", "Electrons between the atoms, as in an electride, count as an atom's unless the density has a maximum there."], "values": {"mean_charges_e": {"Pd": -0.26, "Cu": 0.21, "Ag": 0.03}, "mean_basin_volumes_Å3": {"Pd": 16.4, "Cu": 12.1, "Ag": 16.3}}, "structure": {"cell": {"a": 4.034, "b": 3.786, "c": 7.996}, "sites": [["Pd", "2e", 0.25, 0, 0.1131], ["Cu", "2f", 0.25, 0.5, 0.8897], ["Ag", "2e", 0.25, 0, 0.6396], ["Ag", "2f", 0.25, 0.5, 0.3652]], "relaxed_in": "r²SCAN", "starting_structure": "a calculated one from the Alexandria database"}, "ground_state": {"method": "r²SCAN", "program": "our DFT code", "energy_above_hull_meV_per_atom": 58, "magnetic_order": "none"}, "run_times": {"this_property": ["Our DFT code, r²SCAN single point with Bader charges (8 atoms, 672 k-points): 39 s on 4 vCPUs (AMD EPYC)."]}}